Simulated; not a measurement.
{"formula": "Sr6InSi2", "space_group": "Immm", "property": "relaxed structure and formation energy", "method": {"name": "r²SCAN", "program": "dft", "known_error": "On alloys and other crystals with few anions or none in our tests, it missed measured formation enthalpies by 0.05 eV per atom and volumes by 1.5% on average. Its competing phases and elements may have used any of our builds. Put on one zero, their energies agreed within 0.13 meV per atom in nine of ten, but about one magnetic run in fifty ended in another state."}, "notes": ["A learned potential took the relaxation's first steps, and DFT finished it. No distortion of lower symmetry was looked for, except any that an order of spins or orbitals brings, so the crystal may be unstable against one.", "The hull is built from a list of measured and predicted phases of these elements, in the same method. Most of those were relaxed by a learned potential and then loosely by DFT, which in a few left the potential's cell as it was.", "The states at the Fermi level are averaged over about 0.1 eV.", "A label such as Sr1 counts that element's sites, in the structure's order.", "The formation energy is relative to fcc Sr (ferromagnetic in r²SCAN, unlike the real metal; the moments lower that metal by about 8 meV per Sr atom), tetragonal In and diamond Si.", "Our list of phases has no other structure of this formula, so none was compared."], "caution": "Some of these results are doubtful; see the notes after them.", "structure": {"cell": {"a": 10.576, "b": 10.862, "c": 11.458}, "sites": [["Sr", "8l", 0, 0.1935, 0.2459], ["Sr", "8m", 0.3202, 0, 0.3343], ["Sr", "8n", 0.2788, 0.1794, 0], ["In", "2a", 0, 0, 0], ["In", "2c", 0.5, 0.5, 0], ["Si", "4g", 0, 0.3289, 0], ["Si", "4j", 0.5, 0, 0.1062]], "relaxed_in": "r²SCAN", "before_relaxation": {"source": "a calculated one from the Alexandria database", "space_group": "Immm", "cell": {"a": 10.554, "b": 10.949, "c": 11.435}, "sites": [["Sr", "8l", 0, 0.1929, 0.245], ["Sr", "8m", 0.3216, 0, 0.335], ["Sr", "8n", 0.2784, 0.1779, 0], ["In", "2a", 0, 0, 0], ["In", "2c", 0.5, 0.5, 0], ["Si", "4g", 0, 0.3265, 0], ["Si", "4j", 0.5, 0, 0.1069]]}}, "values": {"formation_energy_eV_per_atom": -0.401, "energy_above_hull_meV_per_atom": 54, "cohesive_energy_eV_per_atom": 2.9, "band_gap_eV": 0.0, "states_at_fermi_level_per_eV_per_atom": 0.65, "unenhanced_sommerfeld_coefficient_mJ_per_K2_per_mol_of_atoms": 1.52, "density_g_per_cm3": 3.52, "volume_Å3_per_atom": 36.56, "magnetic_order": "ferromagnetic", "kind_of_order_is_decided_in_this_method": true, "net_moment_μB_per_formula_unit": 1.65, "dimensions_of_bonding": 3, "is_polar": false, "nearest_neighbours_Å": {"Si–Si": 2.43, "Sr–Si": 3.18, "Sr–In": 3.51}, "neighbours": {"Sr1": "2 Si at 3.18 and 3.74 Å, 2 In at 3.51 and 3.59 Å and 9 Sr at 3.94 to 4.20 Å", "Sr2": "3 Si (1 at 3.23 and 2 at 3.27 Å), 8 Sr at 3.80 to 4.11 Å and 1 In at 3.88 Å", "Sr3": "3 Si (2 at 3.28 and 1 at 3.37 Å), 2 In at 3.53 and 4.20 Å and 7 Sr at 3.90 to 4.10 Å", "In1": "8 Sr (4 at 3.51 and 4 at 3.53 Å)", "In2": "12 Sr (4 at 3.59, 4 at 3.88 and 4 at 4.20 Å) [icosahedron]", "Si1": "8 Sr (2 at 3.18, 4 at 3.27 and 2 at 3.37 Å)", "Si2": "1 Si at 2.43 Å and 8 Sr (2 at 3.23, 4 at 3.28 and 2 at 3.74 Å)"}, "shortest_distances_of_other_pairs_Å": {"In–Si": 3.57}, "lowest_mixture_of_other_formulas": [{"formula": "Sr2Si", "space_group": "Pnma", "share_of_atoms": 0.431, "formation_energy_eV_per_atom": -0.463, "structure_is_from": "the Materials Project"}, {"formula": "Sr5InSi2", "space_group": "I4/mcm", "share_of_atoms": 0.314, "formation_energy_eV_per_atom": -0.499, "structure_is_from": "Alexandria"}, {"formula": "Sr28In11", "space_group": "Imm2", "share_of_atoms": 0.255, "formation_energy_eV_per_atom": -0.388, "structure_is_from": "the Materials Project"}], "energy_above_that_mixture_meV_per_atom": 54}, "notes_on_the_results": {"notes": ["DFT often gives a metal weak moments that the real one lacks, so this one's may not be real."]}, "run_times": {"relaxation_and_ground_state": ["The learned potential PET-MAD, first guess at the structure, which DFT may not use (18 atoms): 14 s on 4 vCPUs (AMD EPYC).", "r²SCAN single point, 2 runs (18 atoms): 21 s (72 k-points, light settings) and 29 s (16 k-points, spin-polarised) on 4 vCPUs (AMD EPYC).", "r²SCAN single point, 5 runs (spin-polarised, light settings): from 11 s (18 atoms, 72 k-points) to 41 s (36 atoms, 32 k-points) on 16 vCPUs, summing to 1.9 min.", "r²SCAN relaxation, 6 runs: from 22 s (18 atoms, 72 k-points, 7 steps) to 3.1 min (36 atoms, 96 k-points, spin-polarised, 4 steps) on 16 vCPUs, summing to 8.1 min.", "r²SCAN single point with band energies (18 atoms, 192 k-points, bands at 92 k-points, spin-polarised): 75 s on 16 vCPUs (AMD EPYC).", "Together these used 3.1 vCPU-hours."]}}